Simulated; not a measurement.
{"formula": "LuAg2", "space_group": "I4/mmm", "property": "relaxed structure and ground state", "method": {"name": "LAK", "program": "VASP 6.6.1", "in_general": "The crystal is relaxed with density functional theory in VASP, a plane-wave PAW code, using LAK, a meta-GGA functional, with spin. DFT starts from a learned potential's guess (PET-MAD or PET-OMat) where that lies near the starting structure, and from the starting structure too where the guess goes far. A few collinear magnetic orders are tried wherever a moment survives, and the relaxation keeps the starting symmetry unless such an order lowers it. All this is at 0 K, for perfectly ordered crystals, without zero-point energy, spin–orbit coupling, a Hubbard U or long-range dispersion forces. VASP gives the energies, forces and stresses, and our own optimiser moves the atoms and the cell, with the stress corrected for the finite cutoff."}, "structure": {"cell": {"a": 3.713, "c": 9.42}, "sites": [["Lu", "2a", 0, 0, 0], ["Ag", "4e", 0, 0, 0.3312]], "relaxed_in": "LAK", "starting_structure": "a calculated one from the Materials Project", "before_relaxation": {"space_group": "I4/mmm", "cell": {"a": 3.638, "c": 9.055}, "sites": [["Lu", "2a", 0, 0, 0], ["Ag", "4e", 0, 0, 0.3316]]}}, "values": {"volume_Å3_per_atom": 21.64, "density_g_per_cm3": 9.99, "formation_energy_eV_per_atom": -0.16, "band_gap_eV": 0.0, "magnetic_order": "none"}, "notes_on_the_results": {"notes": ["Relaxed LuAg₂: space group I4/mmm, 3 atoms in the primitive cell, 21.64 Å³ per atom, 9.99 g/cm³", "Neighbours: Lu has 10 Ag (8 at 3.07 and 2 at 3.12 Å). Ag has 5 Ag (4 at 3.04 and 1 at 3.18 Å) and 5 Lu (4 at 3.07 and 1 at 3.12 Å). The shortest Lu–Lu distance is 3.71 Å.", "Formation energy: −0.160 eV per atom, from hcp Lu (space group P6_3/mmc, ferromagnetic in LAK, unlike the real metal) and fcc Ag (space group Fm-3m).", "Magnetism: no moments. No lower state came from starting with parallel spins.", "Band gap (LAK): none, so it is a metal. The density of states at the Fermi level, averaged over about 0.1 eV, is 0.34 per eV per atom."]}, "run_times": {"this_calculation": ["VASP, LAK single point, 3 runs (3 atoms, light settings): from 53 s (75 k-points, spin-polarised) to 2.3 min (400 k-points, spin-polarised) on 4 vCPUs (AMD EPYC), summing to 4.6 min.", "The learned potential PET-OMat, finite-difference Hessian to precondition DFT's relaxation, 2 runs (3 atoms): 7 to 10 s each on 4 vCPUs.", "VASP, LAK relaxation (3 atoms, 400 k-points, 4 steps): 8.6 min on 4 vCPUs (AMD EPYC).", "VASP, LAK relaxation (3 atoms, 1,600 k-points, 4 steps): 8.4 min on 16 vCPUs (AMD EPYC).", "VASP, LAK single point with band energies (3 atoms, 864 k-points, bands at 153 k-points): 2.2 min on 16 vCPUs (Intel Xeon).", "Together these used 3.7 vCPU-hours."]}}